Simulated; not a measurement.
{"material": "amorphous Y₀.₇B₀.₃O₁.₅ on 4H-SiC", "family": "amorphous insulators on GaN and silicon carbide", "design": {"channel": "4H-SiC", "host": "Y", "guest": "B", "share": 0.3, "nitrogen": 0}, "what": "one cell of amorphous Y₀.₇B₀.₃O₁.₅", "formula": "Y28B12O60", "method": "Quenched from the melt with the learned potential PET-MAD, which also gave the vibrations, and relaxed with its cell in r²SCAN (our DFT code). The gap with vibrations is from one snapshot, so its difference from the gap at rest is noisy. A gap is at Γ. It passes over one filled level for every 20 anions, and up to as many empty ones that are spread over fewer than ten atoms. The optical permittivity is from r²SCAN in VASP.", "check_against_measurements": {"summary": "Barriers for holes were compared with 18 photoemission values from three groups, mostly of simple oxides on GaN. A change of insulator within one group's values was 0.63 eV off, against 1.03 eV for predicting no change, but among the metal oxides alone it was hardly better than predicting no change. Barriers for electrons failed the same check (1.6 eV off, no better than no change), and oxynitrides, the interface's own dipole and the other properties are unchecked.", "properties": {"barrier for holes": {"bar": "missed, with an error in a change of 0.63 eV, where 0.5 was allowed and predicting no change gives 1.03", "least_change_taken_as_resolved": "0.65 eV"}}, "failed": {"barrier for electrons": "an error in a change of 1.63 eV, against a bar of 0.50 and 1.60 for predicting no change"}}, "known_limit": "Against 12 measured cases on GaN and SiC, ten of this method's conduction edges were within about 0.8 eV, as often high as low. MgO's was about 3 eV too low, and that of an oxide of Al and Ti 1.5 eV too high. So a change in the barrier for electrons between insulators was no better than predicting none.", "caveats": ["By our own rule, a cell is partly crystallised if its cations' strongest Bragg peak is over half a perfect crystal's. Glassy ones have 0.15 to 0.4 of it, and some lie between.", "The hybrid's gaps of these glasses can miss those of real films by about 2 eV either way. Silica's is 9.9 eV against a measured 8.9 (Afanas'ev and Stesmans, 2000), and MgO's barriers on GaN are 2.3 eV for holes and 0.1 for electrons, against a measured 1.2 and 2.8 (Supardan and colleagues, 2019)."], "quench_ps": 13.8, "partly_crystallised": false, "density_g_cm3": 4.461, "optical_permittivity_zz": 3.361, "gap_ev": {"r2scan": 4.524, "hse06": 5.584, "dielectric_dependent_pbe0": 6.762, "dielectric_dependent_pbe0_with_vibrations": 6.474}, "cations": {"B": {"anions_around": 3.083, "median_bond_angstrom": 1.378}, "Y": {"anions_around": 6.607, "median_bond_angstrom": 2.299}}, "largest_force_left_ev_angstrom": 0.035, "structure_from_learned_potential": {"lattice_angstrom": [[11.056, 0.0, 0.0], [0.0, 11.056, 0.0], [0.0, 0.0, 11.056]], "sites_fractional": [["O", 0.9423, 0.9511, 0.4475], ["Y", 0.1704, 0.7114, 0.6224], ["O", 0.2008, 0.8087, 0.4576], ["O", 0.815, 0.2238, 0.8809], ["Y", 0.3437, 0.0126, 0.0436], ["Y", 0.9495, 0.8053, 0.8563], ["O", 0.749, 0.5236, 0.8598], ["Y", 0.287, 0.6561, 0.3542], ["O", 0.2297, 0.5767, 0.7848], ["O", 0.5181, 0.2525, 0.7524], ["B", 0.8211, 0.2482, 0.004], ["O", 0.5108, 0.0586, 0.2864], ["Y", 0.3962, 0.4122, 0.766], ["O", 0.9884, 0.6527, 0.9721], ["O", 0.9513, 0.7235, 0.6476], ["B", 0.2198, 0.806, 0.1369], ["B", 0.9255, 0.9318, 0.3219], ["Y", 0.6093, 0.1838, 0.9107], ["O", 0.725, 0.3246, 0.0436], ["Y", 0.5196, 0.8981, 0.4426], ["O", 0.913, 0.8902, 0.0308], ["O", 0.735, 0.8458, 0.8702], ["Y", 0.0246, 0.0446, 0.1007], ["B", 0.173, 0.967, 0.8136], ["O", 0.4869, 0.2484, 0.5037], ["O", 0.0329, 0.1366, 0.284], ["O", 0.2548, 0.2983, 0.69], ["O", 0.6169, 0.7953, 0.625], ["O", 0.7981, 0.5985, 0.5612], ["Y", 0.9782, 0.0922, 0.6635], ["Y", 0.1617, 0.5372, 0.9925], ["O", 0.6912, 0.9955, 0.4801], ["B", 0.6306, 0.5637, 0.8621], ["O", 0.8222, 0.1863, 0.5841], ["O", 0.899, 0.5165, 0.2094], ["O", 0.1697, 0.893, 0.0647], ["O", 0.0807, 0.0514, 0.8367], ["O", 0.6321, 0.5091, 0.2307], ["O", 0.475, 0.3615, 0.2268], ["Y", 0.1039, 0.3886, 0.5594], ["Y", 0.4965, 0.8768, 0.773], ["B", 0.7465, 0.9405, 0.7924], ["B", 0.3919, 0.0709, 0.3133], ["O", 0.6953, 0.0928, 0.0664], ["O", 0.168, 0.4231, 0.1651], ["O", 0.17, 0.6935, 0.1632], ["Y", 0.1563, 0.9912, 0.3893], ["O", 0.1881, 0.5567, 0.4956], ["Y", 0.967, 0.7218, 0.1516], ["Y", 0.004, 0.3394, 0.2191], ["O", 0.9689, 0.3602, 0.4165], ["O", 0.0304, 0.4023, 0.9242], ["O", 0.5921, 0.6073, 0.9733], ["O", 0.3304, 0.8317, 0.1891], ["O", 0.3538, 0.0278, 0.4247], ["O", 0.7281, 0.7209, 0.3755], ["O", 0.1307, 0.8566, 0.7725], ["Y", 0.5671, 0.6091, 0.5683], ["B", 0.5101, 0.3703, 0.5156], ["O", 0.2932, 0.9999, 0.8265], ["O", 0.1874, 0.1551, 0.0371], ["O", 0.3575, 0.7376, 0.7351], ["B", 0.3082, 0.6668, 0.8243], ["O", 0.7636, 0.7194, 0.1592], ["O", 0.829, 0.9747, 0.2608], ["Y", 0.7537, 0.524, 0.0721], ["O", 0.1439, 0.0974, 0.5534], ["B", 0.5099, 0.4806, 0.228], ["Y", 0.6105, 0.2114, 0.2004], ["O", 0.5912, 0.8131, 0.2321], ["Y", 0.6327, 0.1394, 0.6067], ["O", 0.6211, 0.4217, 0.4856], ["O", 0.4236, 0.5699, 0.2165], ["O", 0.7609, 0.2809, 0.3035], ["Y", 0.3356, 0.137, 0.6065], ["O", 0.975, 0.5122, 0.6528], ["O", 0.0233, 0.8823, 0.2628], ["Y", 0.1497, 0.2536, 0.8656], ["O", 0.3257, 0.6758, 0.9467], ["Y", 0.3117, 0.2948, 0.1221], ["O", 0.5535, 0.5524, 0.767], ["O", 0.4754, 0.002, 0.6244], ["O", 0.6583, 0.0278, 0.786], ["O", 0.4486, 0.7105, 0.4499], ["O", 0.2944, 0.3813, 0.9408], ["Y", 0.7111, 0.908, 0.0722], ["Y", 0.8906, 0.3928, 0.7943], ["Y", 0.7929, 0.8283, 0.5413], ["B", 0.6916, 0.7463, 0.2612], ["O", 0.9185, 0.2196, 0.0729], ["B", 0.906, 0.6094, 0.6198], ["O", 0.0194, 0.2747, 0.7093], ["O", 0.3039, 0.1078, 0.2357], ["O", 0.8469, 0.9419, 0.718], ["O", 0.5024, 0.8939, 0.9827], ["Y", 0.7867, 0.4654, 0.3811], ["Y", 0.8574, 0.1448, 0.3952], ["O", 0.4607, 0.1798, 0.0394], ["Y", 0.468, 0.719, 0.0845], ["O", 0.43, 0.4505, 0.5676]]}, "structure_after_r2scan": {"lattice_angstrom": [[11.301, -0.138, 0.146], [-0.138, 10.813, 0.104], [0.146, 0.104, 10.908]], "sites_fractional": [["O", 0.9446, 0.9458, 0.439], ["Y", 0.1691, 0.7154, 0.6213], ["O", 0.1932, 0.8081, 0.4501], ["O", 0.8049, 0.2273, 0.8861], ["Y", 0.3431, 0.0146, 0.0483], ["Y", 0.9477, 0.8027, 0.8491], ["O", 0.7489, 0.5251, 0.8645], ["Y", 0.285, 0.6546, 0.3553], ["O", 0.2322, 0.5825, 0.7832], ["O", 0.5103, 0.2575, 0.748], ["B", 0.7969, 0.214, 0.0206], ["O", 0.5043, 0.0468, 0.2876], ["Y", 0.3964, 0.4226, 0.7564], ["O", 0.9953, 0.6436, 0.9606], ["O", 0.9542, 0.716, 0.6497], ["B", 0.2174, 0.803, 0.1294], ["B", 0.9314, 0.9264, 0.3126], ["Y", 0.604, 0.1925, 0.9017], ["O", 0.7141, 0.3216, 0.0573], ["Y", 0.5253, 0.8992, 0.4483], ["O", 0.9129, 0.8763, 0.0287], ["O", 0.7318, 0.8511, 0.8732], ["Y", 0.0263, 0.0388, 0.0909], ["B", 0.1554, 0.9819, 0.813], ["O", 0.483, 0.2439, 0.4979], ["O", 0.0414, 0.1339, 0.2734], ["O", 0.2577, 0.3051, 0.6839], ["O", 0.6232, 0.7925, 0.6253], ["O", 0.8111, 0.6058, 0.5374], ["Y", 0.9741, 0.1014, 0.6726], ["Y", 0.1725, 0.5387, 0.9948], ["O", 0.6973, 0.0024, 0.476], ["B", 0.6347, 0.5686, 0.8607], ["O", 0.8334, 0.188, 0.5806], ["O", 0.8949, 0.5065, 0.202], ["O", 0.1717, 0.8888, 0.0519], ["O", 0.0586, 0.0478, 0.8607], ["O", 0.6263, 0.5113, 0.2519], ["O", 0.4733, 0.3583, 0.2382], ["Y", 0.0982, 0.3757, 0.556], ["Y", 0.5132, 0.8707, 0.7711], ["B", 0.748, 0.9464, 0.7898], ["B", 0.3889, 0.0629, 0.3206], ["O", 0.7128, 0.1038, 0.0563], ["O", 0.1807, 0.4278, 0.1729], ["O", 0.1675, 0.6879, 0.1593], ["Y", 0.1542, 0.9989, 0.387], ["O", 0.1829, 0.5521, 0.5004], ["Y", 0.9685, 0.7104, 0.1454], ["Y", 0.0123, 0.3362, 0.1925], ["O", 0.9678, 0.3475, 0.4011], ["O", 0.0458, 0.3867, 0.9582], ["O", 0.5937, 0.6142, 0.9733], ["O", 0.3246, 0.8322, 0.1827], ["O", 0.3495, 0.02, 0.4346], ["O", 0.689, 0.7392, 0.3891], ["O", 0.1225, 0.8722, 0.7598], ["Y", 0.5781, 0.6102, 0.5492], ["B", 0.516, 0.3649, 0.5164], ["O", 0.2655, 0.04, 0.81], ["O", 0.1936, 0.1576, 0.0448], ["O", 0.3503, 0.7589, 0.7332], ["B", 0.308, 0.6773, 0.8211], ["O", 0.7702, 0.7174, 0.1807], ["O", 0.8374, 0.9701, 0.2524], ["Y", 0.7391, 0.5198, 0.0832], ["O", 0.1342, 0.1168, 0.5492], ["B", 0.5073, 0.4809, 0.2397], ["Y", 0.6032, 0.2104, 0.2065], ["O", 0.5915, 0.8132, 0.2136], ["Y", 0.6399, 0.1537, 0.5937], ["O", 0.6351, 0.4028, 0.5107], ["O", 0.4246, 0.5698, 0.2189], ["O", 0.7412, 0.2649, 0.3236], ["Y", 0.3361, 0.133, 0.6143], ["O", 0.9584, 0.4963, 0.6479], ["O", 0.0267, 0.8765, 0.2538], ["Y", 0.164, 0.2486, 0.8665], ["O", 0.3312, 0.6794, 0.9436], ["Y", 0.317, 0.2993, 0.1265], ["O", 0.5618, 0.5609, 0.7629], ["O", 0.4844, 0.0051, 0.6274], ["O", 0.6652, 0.0357, 0.7779], ["O", 0.4407, 0.7128, 0.4547], ["O", 0.3037, 0.3845, 0.9392], ["Y", 0.7244, 0.9078, 0.0747], ["Y", 0.9054, 0.3985, 0.8293], ["Y", 0.7966, 0.8318, 0.5379], ["B", 0.6817, 0.7488, 0.2657], ["O", 0.9044, 0.2035, 0.0813], ["B", 0.9069, 0.603, 0.6122], ["O", 0.0246, 0.2808, 0.7291], ["O", 0.3053, 0.1048, 0.243], ["O", 0.8475, 0.9404, 0.7138], ["O", 0.4955, 0.905, 0.9754], ["Y", 0.7973, 0.445, 0.3883], ["Y", 0.8676, 0.1425, 0.3888], ["O", 0.4658, 0.1813, 0.0439], ["Y", 0.466, 0.7238, 0.0805], ["O", 0.4393, 0.4551, 0.5526]]}, "run_times": ["r²SCAN and HSE06 on the channel's crystal in our DFT code (8 atoms): 8 s on 16 vCPUs (Intel Xeon).", "melt, quench and vibrations of the glass with PET-MAD, 6 runs (100 atoms): 1,463 to 1,581 s each on 4 vCPUs (AMD EPYC).", "r²SCAN relaxation of the glass in our DFT code, 6 runs (100 atoms): 143 to 268 s each on 16 vCPUs (AMD EPYC).", "levels of the glass in our DFT code, once with HSE06 and twice with dielectric-dependent PBE0, 6 runs (100 atoms): 179 to 656 s each on 16 vCPUs (AMD EPYC, Intel Xeon).", "melt and quench of the insulator on the channel with PET-MAD, 10 runs (280 atoms): 1,084 to 1,749 s each on 16 vCPUs (AMD EPYC, Intel Xeon).", "r²SCAN relaxation of the stack in our DFT code, 10 runs (376 atoms): 214 to 684 s each on 16 vCPUs (AMD EPYC, Intel Xeon)."]}